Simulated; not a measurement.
{"step": "Mo((CH3)3CN)N* → Mo((CH3)3CN)* + N*", "face": "β-Mo₂N(001)", "about": "Part of a network of reactions for the thermal atomic layer deposition of Mo2N on itself. The slab was cut from the crystal at rev-vdW-DF2's lattice (a = 4.244, c = 7.987 Å), and is 10.3 Å thick, with its lowest 67% of atoms held and Mo and N outermost. In rev-vdW-DF2 it had the lowest surface energy of 12 endings with the film's own formula, of 8 low-index faces that aren't polar, each in its smallest cell. In rev-vdW-DF2's tests of this slab with Cl, CO and an adatom, a finer k-mesh than the energies' moved an energy of adsorption by up to 0.03 eV (1.3%), a wider cell (where the site was the same) by 0.01 eV (0.4%), and more held layers by 0.01 eV (0.6%), where the percentages are of those energies' mean size. In rev-vdW-DF2 3.5% of the bulk crystal's phonon modes are imaginary, down to 125i cm⁻¹, so it may distort, though this slab didn't. By that functional's static energies this ending would take up more N wherever the film is stable, so a lone fragment here binds to a face that would probably be partly covered. Vibrations are taken on a rigid slab, so by the reduced mass the stretch of a bond to one of its N, other than H's, can be a quarter or more too low. The film is taken to be this form of the crystal, though it may grow in another, or be amorphous.", "method": "Plane-wave PAW DFT in our DFT code. rev-vdW-DF2 made the structures and vibrations, from starts that learned potentials proposed, and r²SCAN+rVV10, optB88-vdW and RPBE are single points on those structures. optB88-vdW is close kin to rev-vdW-DF2, so their agreement shows little, and RPBE has no dispersion, so it binds large fragments too weakly. A star marks what is adsorbed. Each fragment is alone in its cell on a clean face, where a film that grows is crowded and rough. Energies are electronic, with no zero-point energy unless they say so. The slab is Mo72N36, with its lowest 72 atoms held, in a cell of 1.08 nm² by 30 Å, with a dipole correction. Its k-mesh is 2×2 shifted for structures and 3×3 shifted for energies, which are extrapolated from a Gaussian smearing of 0.2 eV. Each energy had a search for lower electronic states. rev-vdW-DF2's also tested for a magnet, and the other methods have spin only where it found one. Wavenumbers are with the slab held still, so by the reduced mass the stretch of a bond to one of its atoms is too low, by up to about half where that atom is much the lighter. Reactants and products are each at their lowest found, and apart, from runs that aren't among those timed here. Atoms count as bonded within 1.22 times the sum of their covalent radii plus 0.1 Å, and hollows of different stacking aren't told apart.", "search": "The learned potential PET-MAD began 18 scans and 40 guesses with the bonds half made, and refined the lowest, which it also tried at 24 other places. Another learned potential climbed from 32 copies of the lowest tops. DFT tried 3 of the lowest paths, and a lower one may exist. Moves between sites and conformers are taken to be faster than the step. One calculator jumped between all these structures, which is the likely cause of any warning on its trajectory's energy.", "known_errors": ["Against 15 barriers of small molecules on Ru, Rh, Ir and NiAl, derived from measurements (three are those of functionals that match molecular beams, one of them RPBE), the mean absolute error was 0.41 eV (46% of the mean size) in rev-vdW-DF2, 0.50 (55%) in r²SCAN+rVV10, 0.35 (39%) in optB88-vdW and 0.16 (18%) in RPBE. On average rev-vdW-DF2 put the 7 from the gas 0.56 eV (77%) too low, the 5 splittings on the surface 0.29 eV (31%) too low and the 3 recombinations 0.28 eV (22%) too high. In rev-vdW-DF2, 29 differences between them of over 0.2 eV (0.87 on average) were 58% off, and 86% had the right sign. So rev-vdW-DF2 missed our pass mark (0.2 eV and 25%, with differences under 50% off and 85% right in sign). RPBE met it. Trends between faces are barely tested. No measured case had a halogen, a precursor or a large ligand, or was on Mo or a silicide.", "In all 26 whole reactions that were checked against tabulated enthalpies (of metal halides, carbonyls and RuO₄), all four methods put the way from the gaseous precursor to the film too far uphill, by a mean 1.6 to 1.9 eV a molecule (47% to 57% of the mean size). Their spread doesn't show this error, and how it's shared among the steps is unknown.", "A random 162 steps were searched again on PET-MAD alone, about three times as hard and from another seed. In rev-vdW-DF2 its top was over 0.1 eV lower (about 14% of a typical barrier) in 24, and that much higher in 11. Only 10 of the lower ones were converged saddles that lead to the products, and those were at most 0.5 eV lower.", "As a test of the program alone, VASP made r²SCAN+rVV10 single points on the same structures for 1099 steps of smaller fragments without spin. Its barriers differed from our DFT code's by a mean 0.004 eV (0.6% of their mean size), and by at most 0.03."], "outcome": "The top is a saddle that was converged on DFT's forces, with a negative curvature along its mode. DFT relaxations from its two sides gave the structures before and after it. Those could stop at 0.05 eV/Å, so either may be a shelf and no true minimum.", "top_above_the_reactants_eV": {"rev-vdW-DF2": 1.06, "r²SCAN+rVV10": 1.13, "optB88-vdW": 1.06, "RPBE": 1.16, "range": "0.10 eV, 9% of their mean size (0.07 eV without RPBE)"}, "reaction_energy_eV": {"rev-vdW-DF2": 0.34, "r²SCAN+rVV10": 0.54, "optB88-vdW": 0.38, "RPBE": 0.5, "range": "0.20 eV, 45% of their mean size (0.20 eV without RPBE)", "signs": "agree"}, "rates": {"about": "By transition-state theory, at kT/h over the highest in free energy of the top and the two sides, with no tunnelling, diffusion or count of equivalent paths. Where two fragments meet, a constant is per site, and is to be multiplied by both coverages. The adsorbate's atoms vibrate harmonically on a rigid slab, with imaginary modes and those under 50 cm⁻¹ raised to that, which understates the entropy of what is loosely bound.", "°C": [200, 300, 400], "forward": {"rev-vdW-DF2_zero_point_change_to_the_top_eV": -0.02, "rev-vdW-DF2_prefactor_over_the_top_at_300_°C_per_s": "1.0e+13", "log10_rate_constant_per_s": {"rev-vdW-DF2": [1.9, 3.8, 5.2], "r²SCAN+rVV10": [1.1, 3.2, 4.7], "optB88-vdW": [1.9, 3.9, 5.3], "RPBE": [0.8, 3.0, 4.5], "range": [1.1, 0.9, 0.8], "range_without_RPBE": [0.8, 0.7, 0.6]}}, "backward": {"rev-vdW-DF2_zero_point_change_to_the_top_eV": 0.0, "rev-vdW-DF2_prefactor_over_the_top_at_300_°C_per_s": "3.3e+12", "log10_rate_constant_per_s": {"rev-vdW-DF2": [4.8, 6.1, 7.1], "r²SCAN+rVV10": [6.2, 7.3, 8.1], "optB88-vdW": [5.3, 6.5, 7.4], "RPBE": [5.5, 6.7, 7.6], "range": [1.4, 1.2, 1.0], "range_without_RPBE": [1.4, 1.2, 1.0]}}}, "in_rev-vdW-DF2": {"apart": {"Mo((CH3)3CN)N*": "Mo to 4 Mo; N to 1 Mo (×2)", "Mo((CH3)3CN)*": "Mo to 4 Mo; N to 1 Mo", "N*": "N to 4 Mo"}, "along_the_path": {"before": {"eV_against_the_top_on_the_structures_mesh": -0.24, "parting_Mo1–N16_Å": 2.14, "bonded": "Mo to 3 Mo and 1 N; N to 1 Mo; N to 3 Mo"}, "top": {"eV_against_the_top_on_the_structures_mesh": 0.0, "parting_Mo1–N16_Å": 2.78, "bonded": "Mo to 4 Mo and 1 N; N to 1 Mo; N to 3 Mo"}, "after": {"eV_against_the_top_on_the_structures_mesh": -0.18, "parting_Mo1–N16_Å": 3.62, "bonded": "Mo to 4 Mo and 1 N; N to 1 Mo; N to 4 Mo"}}, "at_the_top": {"bonds_to_the_slab_Å": {"Mo1–N(s)": [1.97], "Mo1–Mo(s)": [2.54, 2.65, 3.01, 3.13], "N15–Mo(s)": [2.02], "N16–Mo(s)": [2.0, 2.08, 2.36]}, "own_bonds_Å": {"C2–C6": 1.54, "C6–C7": 1.54, "C6–C11": 1.54, "Mo1–N15": 1.9, "C6–N15": 1.46}, "bader_charge_e": -1.21, "bader_charges_e": {"Mo1": 0.81, "C2": 0.01, "C6": 0.38, "C7": 0.02, "C11": 0.01, "N15": -1.13, "N16": -1.23}, "work_function_eV": {"clean": 4.15, "with_it": 3.51}, "d_band_centre_of_the_bonded_atoms_when_clean_eV": -0.31, "largest_move_of_a_slab_atom_Å": 0.37, "wavenumbers_cm-1": "65i 42 72 76 97 153 171 202 230 268 272 277 319 349 356 385 477 489 508 645 776 883 895 926 988 1010 1019 1168 1190 1194 1310 1333 1357 1406 1422 1428 1434 1444 1454 2796 2913 2921 2959 2977 2990 2999 3007 3010", "structure_Å": "Mo1 0.00 0.00 1.56; C2 -0.98 -3.79 2.81; H3 -1.13 -4.43 3.70; H4 0.08 -3.85 2.51; H5 -1.62 -4.23 2.01; C6 -1.40 -2.34 3.09; C7 -2.90 -2.26 3.37; H8 -3.48 -2.64 2.51; H9 -3.17 -2.86 4.25; H10 -3.20 -1.22 3.55; C11 -0.60 -1.79 4.28; H12 0.48 -1.85 4.08; H13 -0.80 -2.36 5.20; H14 -0.88 -0.74 4.47; N15 -1.10 -1.51 1.92; N16 0.25 2.66 0.80; Mo(s) -1.08 1.60 -0.26; Mo(s) 1.89 -1.40 -0.32; N(s) 0.47 0.10 -0.35; Mo(s) 1.84 1.78 -0.23; Mo(s) -1.21 -1.51 -0.09; Mo(s) -0.99 4.37 -0.24"}}, "doubts": ["Some of these results are doubtful; see the notes after them."], "notes_on_the_results": {"doubts": ["Mo((CH3)3CN)N* had the program's warning on its electronic state: density in vacuum.", "Mo((CH3)3CN)* had the program's warning on its electronic state: density in vacuum."]}, "run_times": ["a search for a fragment's poses with the learned potential PET-MAD (124 atoms): 910 s on 16 vCPUs (Intel Xeon).", "a search for a step's saddles with the learned potential PET-MAD (124 atoms): 1,350 s on 16 vCPUs (AMD EPYC).", "rev-vdW-DF2 search for a saddle and its ends in our DFT code, with the learned potential PET-MAD choosing the steps, 2 runs (124 atoms): 1,283 to 1,286 s each on 16 vCPUs (AMD EPYC, Intel Xeon).", "rev-vdW-DF2 relaxation of a slab in our DFT code (108 atoms): 56 s on 16 vCPUs (AMD EPYC).", "rev-vdW-DF2 single point on a slab in our DFT code, with a search for lower electronic states, 3 runs (108 to 124 atoms): 44 to 733 s each on 16 vCPUs (AMD EPYC, Intel Xeon).", "r²SCAN+rVV10 single point on a slab in our DFT code, with a search for lower electronic states, 2 runs (108 to 124 atoms): 206 to 552 s each on 16 vCPUs (AMD EPYC, Intel Xeon).", "optB88-vdW single point on a slab in our DFT code, with a search for lower electronic states, 2 runs (108 to 124 atoms): 107 to 188 s each on 16 vCPUs (Intel Xeon).", "RPBE single point on a slab in our DFT code, with a search for lower electronic states, 2 runs (108 to 124 atoms): 61 to 77 s each on 16 vCPUs (AMD EPYC).", "searches for saddles and their ends with a learned potential, and not DFT (124 atoms): 34 s on one shared H100.", "rev-vdW-DF2 force constants of an adsorbate by finite differences in our DFT code, 3 runs (124 atoms): 704 to 965 s each on 16 vCPUs (AMD EPYC)."]}